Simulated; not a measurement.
{"pair": "Be–Fe", "atomic_numbers": [4, 26], "series": ["Short-range repulsion between Be and another atom", "Short-range repulsion between Fe and another atom"], "about": "The energy of two neutral atoms as they're pushed together, over that of the separate atoms in the same method. It sets how an ion scatters and slows in plasma etching, sputtering and implantation. Each value is that of the lowest electronic state found with the nuclei at rest. A real collision can be too fast to stay in that state, and can eject electrons, and in a solid the neighbours change the last few eV.", "method": "All-electron calculations in PySCF, spin-unrestricted, with scalar relativity (spin-free X2C), Gaussian nuclei, density fitting and no spin–orbit coupling. The basis is Dyall's uncontracted all-electron triple-zeta one, to which we added even-tempered diffuse functions, and d and f functions in its gaps. It has no counterpoise correction. Of the functionals, r²SCAN is the main one, and only ωB97M-V has a term for dispersion.", "search": "At each distance r²SCAN searched the spins and the numbers of filled σ, π, δ and φ orbitals, in the like double-zeta basis, with real orbitals and the symmetry C2v. It moved one electron at a time, tried the neighbouring distances' configurations and orbitals, and tried opposite spins on the two atoms. The other methods ranked up to twelve of its configurations within 2 eV of its lowest, in that basis. Its own lowest few and each of theirs were then run in the triple-zeta basis, where each method gives its lowest. They all start from r²SCAN's orbitals, so they can miss a state that it puts higher or lacks, as where Hartree–Fock would part the two spins further, or slide into another of the same symmetry. No solution's stability was tested, so one may be a saddle point, and too high. For each free atom, up to eight within 2 eV were run in every method. A d-block atom was also run from every high-spin filling of its s and d orbitals, and of their hybrids. Under about 100 eV, Hartree–Fock then made a like search of its own for the pair, and gives the lower of its two results. MP2 and CCSD(T) weren't run on that search's states.", "correlated_methods": "CCSD(T) is unrestricted MP2 in the triple-zeta basis, plus the difference between CCSD(T) and MP2 in the double-zeta one, without its highest empty orbitals. For the pair it's the lowest over the configurations that are lowest in r²SCAN, ωB97M-V or MP2. A run with an amplitude over 0.6 has broken down, and isn't counted, for the pair or for an atom. CCSD(T) also needs the same Hartree–Fock determinant in both bases. So under 100 eV it isn't given where a jump in the difference between their MP2 correlation energies suggests otherwise, as at about 0.2% of points. MP2 and CCSD(T) correlate all 30 electrons.", "formulas": "ZBL, Kr–C and Molière aren't calculations of this pair. They're the general screened Coulomb formulas that simulators of sputtering and implantation use, with the last two on Firsov's screening length, as in SDTrimSP's manual (Mutzke et al., report IPP 2019-02).", "numerical_checks": "A sample of 89 pairs was searched again, about twice as widely. Atoms with open d shells are the hardest to search, and there is one such atom in 39 of those pairs, and two in 14. Of the sample's 1845 distances, the second search was over 0.05 eV lower at 5 (at worst by 0.08 eV, for Mg–La at 2.2 Å, or 4% of its energy of 2.11 eV), and the first at 4 (at worst by 0.12 eV, for Br–Zr at 2 Å, or 7.1% of its energy of -1.67 eV). At 24 test geometries of 12 pairs, a much finer grid, exact integrals on the same density, and dropping fewer nearly dependent functions each moved r²SCAN's repulsion by at most 0.004 eV, and at most 0.7%.", "lab_check": "This sort of pair hasn't been checked against measurements, which we have only for pairs of noble gases. Pairs of noble gases missed our check against 26 curves of 14 pairs, which were fitted to the scattering of fast beams between 1954 and 1974, and mostly come from one review (Leonas, Sov. Phys. Usp. 15, 266 (1973)). At the middles of those curves, from 0.4 to 78 eV, r²SCAN's closest approach is off by a mean 5.4% (the mark was 5%, the signed mean is +3.7% and the worst 13%), CCSD(T)'s by 5.4% and the ZBL formula's by 9.7%. In its changes between pairs, of a mean 0.61 Å, r²SCAN is off by 21% (the mark was a third), with the right sign in 219 of the 222 over 0.1 Å.", "doubts": ["Some of these results are doubtful; see the notes after them."], "free_atoms_in_r²SCAN": {"Be": {"spin": 0, "highest_filled_level_eV": -5.75}, "Fe": {"spin": 4, "highest_filled_level_eV": -4.53}}, "energies_eV": [{"distance_Å": 0.1, "r²SCAN": 7557.7, "LDA": 7552.4, "PBE0": 7557.3, "ωB97M-V": 7559.0, "Hartree–Fock": 7564.8, "MP2": 7556.2, "CCSD(T)": 7558.6, "ZBL": 7505.3, "Kr–C": 7698.2, "Molière": 7348.5}, {"distance_Å": 0.125, "r²SCAN": 5294.0, "LDA": 5288.1, "PBE0": 5293.7, "ωB97M-V": 5295.3, "Hartree–Fock": 5301.4, "MP2": 5293.0, "CCSD(T)": 5295.3, "ZBL": 5236.4, "Kr–C": 5376.7, "Molière": 5142.6}, {"distance_Å": 0.15, "r²SCAN": 3886.9, "LDA": 3880.8, "PBE0": 3886.7, "ωB97M-V": 3888.2, "Hartree–Fock": 3894.4, "MP2": 3886.4, "CCSD(T)": 3888.5, "ZBL": 3834.0, "Kr–C": 3946.3, "Molière": 3779.9}, {"distance_Å": 0.2, "r²SCAN": 2261.2, "LDA": 2255.9, "PBE0": 2261.1, "ωB97M-V": 2262.3, "Hartree–Fock": 2267.7, "MP2": 2260.7, "CCSD(T)": 2262.5, "ZBL": 2256.1, "Kr–C": 2344.2, "Molière": 2253.8}, {"distance_Å": 0.25, "r²SCAN": 1398.4, "LDA": 1393.8, "PBE0": 1398.4, "ωB97M-V": 1399.3, "Hartree–Fock": 1403.9, "MP2": 1397.4, "CCSD(T)": 1399.1, "ZBL": 1439.0, "Kr–C": 1516.2, "Molière": 1470.1}, {"distance_Å": 0.3, "r²SCAN": 908.6, "LDA": 904.4, "PBE0": 908.6, "ωB97M-V": 909.3, "Hartree–Fock": 913.6, "MP2": 907.3, "CCSD(T)": 909.0, "ZBL": 968.3, "Kr–C": 1036.3, "Molière": 1020.0}, {"distance_Å": 0.35, "r²SCAN": 617.9, "LDA": 613.8, "PBE0": 617.9, "ωB97M-V": 618.7, "Hartree–Fock": 623.0, "MP2": 616.6, "CCSD(T)": 618.4, "ZBL": 677.5, "Kr–C": 736.4, "Molière": 740.2}, {"distance_Å": 0.4, "r²SCAN": 437.8, "LDA": 433.8, "PBE0": 437.9, "ωB97M-V": 438.7, "Hartree–Fock": 443.2, "MP2": 436.6, "CCSD(T)": 438.5, "ZBL": 488.6, "Kr–C": 538.6, "Molière": 555.5}, {"distance_Å": 0.45, "r²SCAN": 320.6, "LDA": 316.7, "PBE0": 320.8, "ωB97M-V": 321.6, "Hartree–Fock": 326.5, "MP2": 319.7, "CCSD(T)": 321.7, "ZBL": 361.2, "Kr–C": 402.9, "Molière": 427.7}, {"distance_Å": 0.5, "r²SCAN": 239.8, "LDA": 235.9, "PBE0": 240.0, "ωB97M-V": 240.8, "Hartree–Fock": 246.0, "MP2": 239.1, "CCSD(T)": 241.1, "ZBL": 272.5, "Kr–C": 307.0, "Molière": 335.8}, {"distance_Å": 0.6, "r²SCAN": 136.4, "LDA": 132.8, "PBE0": 136.7, "ωB97M-V": 137.3, "Hartree–Fock": 142.4, "MP2": 135.7, "CCSD(T)": 137.9, "ZBL": 162.8, "Kr–C": 186.2, "Molière": 216.0}, {"distance_Å": 0.7, "r²SCAN": 77.41, "LDA": 73.96, "PBE0": 77.75, "ωB97M-V": 78.21, "Hartree–Fock": 83.04, "MP2": 76.37, "CCSD(T)": 78.71, "ZBL": 102.3, "Kr–C": 118.3, "Molière": 144.6}, {"distance_Å": 0.8, "r²SCAN": 44.26, "LDA": 41.34, "PBE0": 44.86, "ωB97M-V": 45.34, "Hartree–Fock": 50.08, "MP2": 43.49, "CCSD(T)": 45.75, "ZBL": 66.82, "Kr–C": 77.89, "Molière": 99.29}, {"distance_Å": 0.9, "r²SCAN": 25.86, "LDA": 23.62, "PBE0": 26.55, "ωB97M-V": 26.97, "Hartree–Fock": 31.7, "MP2": 25.85, "CCSD(T)": 27.34, "ZBL": 44.92, "Kr–C": 52.8, "Molière": 69.48}, {"distance_Å": 1.0, "r²SCAN": 15.63, "LDA": 13.61, "PBE0": 16.34, "ωB97M-V": 16.72, "Hartree–Fock": 21.28, "MP2": 15.71, "CCSD(T)": 17.07, "ZBL": 30.92, "Kr–C": 36.63, "Molière": 49.3}, {"distance_Å": 1.1, "r²SCAN": 9.805, "LDA": 8.031, "PBE0": 10.51, "ωB97M-V": 10.85, "Hartree–Fock": 15.04, "MP2": 10.15, "CCSD(T)": 11.21, "ZBL": 21.69, "Kr–C": 25.91, "Molière": 35.35}, {"distance_Å": 1.2, "r²SCAN": 6.22, "LDA": 4.287, "PBE0": 6.61, "ωB97M-V": 6.952, "Hartree–Fock": 11.0, "MP2": 6.523, "CCSD(T)": 7.387, "ZBL": 15.46, "Kr–C": 18.61, "Molière": 25.57}, {"distance_Å": 1.3, "r²SCAN": 3.622, "LDA": 1.81, "PBE0": 4.062, "ωB97M-V": 4.421, "Hartree–Fock": 8.027, "MP2": 3.776, "CCSD(T)": 4.847, "ZBL": 11.18, "Kr–C": 13.53, "Molière": 18.63}, {"distance_Å": 1.4, "r²SCAN": 1.933, "LDA": 0.247, "PBE0": 2.439, "ωB97M-V": 2.829, "Hartree–Fock": 5.974, "MP2": 1.973, "CCSD(T)": 3.205, "ZBL": 8.187, "Kr–C": 9.947, "Molière": 13.65}, {"distance_Å": 1.5, "r²SCAN": 0.828, "LDA": -0.718, "PBE0": 1.411, "ωB97M-V": 1.846, "Hartree–Fock": 4.548, "MP2": 0.811, "CCSD(T)": 2.317, "ZBL": 6.064, "Kr–C": 7.374, "Molière": 10.06}, {"distance_Å": 1.6, "r²SCAN": 0.108, "LDA": -1.281, "PBE0": 0.785, "ωB97M-V": 1.432, "Hartree–Fock": 3.567, "MP2": 0.187, "CCSD(T)": 1.56, "ZBL": 4.539, "Kr–C": 5.505, "Molière": 7.444}, {"distance_Å": 1.8, "r²SCAN": -0.972, "LDA": -1.497, "PBE0": -0.349, "ωB97M-V": 0.322, "Hartree–Fock": 2.191, "MP2": 0.034, "CCSD(T)": 0.459, "ZBL": 2.618, "Kr–C": 3.121, "Molière": 4.123}, {"distance_Å": 2.0, "r²SCAN": -1.343, "LDA": -1.754, "PBE0": -0.746, "ωB97M-V": -0.055, "Hartree–Fock": 1.171, "MP2": -0.439, "CCSD(T)": 0.078, "ZBL": 1.563, "Kr–C": 1.8, "Molière": 2.312}], "closest_approach": {"about": "The turning point of a head-on collision with that energy in the centre-of-mass frame, by interpolating each method's energies.", "values": [{"energy_eV": 1, "distance_Å": {"r²SCAN": 1.481, "LDA": 1.346, "PBE0": 1.564, "ωB97M-V": 1.668, "MP2": 1.479, "CCSD(T)": 1.682, "ZBL": 2.183, "Kr–C": 2.219, "Molière": 2.296}, "formulas'_errors_in_%_of_r²SCAN's_distance": {"ZBL": 47.4, "Kr–C": 49.8, "Molière": 55.0}, "of_the_methods_but_Hartree–Fock": {"spread_in_%_of_r²SCAN's_distance": 22.7, "against_ZBL": "all stop the atoms closer together"}}, {"energy_eV": 3, "distance_Å": {"r²SCAN": 1.332, "LDA": 1.246, "PBE0": 1.36, "ωB97M-V": 1.387, "Hartree–Fock": 1.673, "MP2": 1.338, "CCSD(T)": 1.419, "ZBL": 1.749, "Kr–C": 1.814, "Molière": 1.909}, "formulas'_errors_in_%_of_r²SCAN's_distance": {"ZBL": 31.3, "Kr–C": 36.2, "Molière": 43.3}, "of_the_methods_but_Hartree–Fock": {"spread_in_%_of_r²SCAN's_distance": 13.0, "against_ZBL": "all stop the atoms closer together"}}, {"energy_eV": 10, "distance_Å": {"r²SCAN": 1.096, "LDA": 1.059, "PBE0": 1.111, "ωB97M-V": 1.119, "Hartree–Fock": 1.23, "MP2": 1.103, "CCSD(T)": 1.127, "ZBL": 1.335, "Kr–C": 1.398, "Molière": 1.502}, "formulas'_errors_in_%_of_r²SCAN's_distance": {"ZBL": 21.9, "Kr–C": 27.6, "Molière": 37.1}, "of_the_methods_but_Hartree–Fock": {"spread_in_%_of_r²SCAN's_distance": 6.2, "against_ZBL": "all stop the atoms closer together"}}, {"energy_eV": 30, "distance_Å": {"r²SCAN": 0.872, "LDA": 0.857, "PBE0": 0.876, "ωB97M-V": 0.879, "Hartree–Fock": 0.913, "MP2": 0.871, "CCSD(T)": 0.881, "ZBL": 1.008, "Kr–C": 1.057, "Molière": 1.15}, "formulas'_errors_in_%_of_r²SCAN's_distance": {"ZBL": 15.7, "Kr–C": 21.3, "Molière": 32.0}, "of_the_methods_but_Hartree–Fock": {"spread_in_%_of_r²SCAN's_distance": 2.8, "against_ZBL": "all stop the atoms closer together"}}, {"energy_eV": 100, "distance_Å": {"r²SCAN": 0.655, "LDA": 0.648, "PBE0": 0.655, "ωB97M-V": 0.656, "Hartree–Fock": 0.665, "MP2": 0.653, "CCSD(T)": 0.657, "ZBL": 0.705, "Kr–C": 0.739, "Molière": 0.798}, "formulas'_errors_in_%_of_r²SCAN's_distance": {"ZBL": 7.7, "Kr–C": 12.9, "Molière": 21.9}, "of_the_methods_but_Hartree–Fock": {"spread_in_%_of_r²SCAN's_distance": 1.3, "against_ZBL": "all stop the atoms closer together"}}, {"energy_eV": 300, "distance_Å": {"r²SCAN": 0.4612, "LDA": 0.459, "PBE0": 0.4613, "ωB97M-V": 0.4618, "Hartree–Fock": 0.4647, "MP2": 0.4607, "CCSD(T)": 0.4619, "ZBL": 0.4826, "Kr–C": 0.504, "Molière": 0.525}, "formulas'_errors_in_%_of_r²SCAN's_distance": {"ZBL": 4.6, "Kr–C": 9.4, "Molière": 13.7}, "of_the_methods_but_Hartree–Fock": {"spread_in_%_of_r²SCAN's_distance": 0.6, "against_ZBL": "all stop the atoms closer together"}}, {"energy_eV": 1000, "distance_Å": {"r²SCAN": 0.2884, "LDA": 0.2879, "PBE0": 0.2884, "ωB97M-V": 0.2885, "Hartree–Fock": 0.289, "MP2": 0.2882, "CCSD(T)": 0.2884, "ZBL": 0.2957, "Kr–C": 0.305, "Molière": 0.3029}, "formulas'_errors_in_%_of_r²SCAN's_distance": {"ZBL": 2.5, "Kr–C": 5.8, "Molière": 5.0}, "of_the_methods_but_Hartree–Fock": {"spread_in_%_of_r²SCAN's_distance": 0.2, "against_ZBL": "all stop the atoms closer together"}}, {"energy_eV": 3000, "distance_Å": {"r²SCAN": 0.1729, "LDA": 0.1727, "PBE0": 0.1729, "ωB97M-V": 0.1729, "Hartree–Fock": 0.1731, "MP2": 0.1729, "CCSD(T)": 0.1729, "ZBL": 0.1719, "Kr–C": 0.175, "Molière": 0.171}, "formulas'_errors_in_%_of_r²SCAN's_distance": {"ZBL": -0.6, "Kr–C": 1.2, "Molière": -1.1}, "of_the_methods_but_Hartree–Fock": {"spread_in_%_of_r²SCAN's_distance": 0.1, "against_ZBL": "all stop the atoms farther apart"}}]}, "momentum_transfer_cross_section": {"about": "The classical scattering integral of 1 − cos θ over the impact area, at that energy in the centre-of-mass frame, by our own quadrature. A calculated curve counts only where it's positive, so the pair's attraction is left out. The nuclear stopping is the energy that the moving atom loses to one at rest, integrated over the impact area, and so is that area times half its loss in a head-on collision. It's for the elements' mean masses, and leaves out electronic stopping.", "values": [{"energy_eV": 100, "area_Å²": {"r²SCAN": 1.63, "LDA": 1.59, "PBE0": 1.63, "ωB97M-V": 1.63, "MP2": 1.61, "CCSD(T)": 1.64, "ZBL": 1.98, "Kr–C": 2.18, "Molière": 2.58}, "formulas'_errors_in_%_of_r²SCAN's_area": {"ZBL": 21.9, "Kr–C": 34.1, "Molière": 58.6}, "nuclear_stopping": {"Be on Fe": {"energy_in_the_laboratory_eV": 116, "eV_Å²": {"r²SCAN": 45.2, "ZBL": 55.1}}, "Fe on Be": {"energy_in_the_laboratory_eV": 720, "eV_Å²": {"r²SCAN": 280.0, "ZBL": 341.0}}}}, {"energy_eV": 300, "area_Å²": {"r²SCAN": 0.878, "LDA": 0.868, "PBE0": 0.878, "ωB97M-V": 0.88, "MP2": 0.875, "CCSD(T)": 0.881, "ZBL": 0.974, "Kr–C": 1.07, "Molière": 1.21}, "formulas'_errors_in_%_of_r²SCAN's_area": {"ZBL": 10.9, "Kr–C": 21.6, "Molière": 37.2}, "nuclear_stopping": {"Be on Fe": {"energy_in_the_laboratory_eV": 348, "eV_Å²": {"r²SCAN": 73.2, "ZBL": 81.2}}, "Fe on Be": {"energy_in_the_laboratory_eV": 2159, "eV_Å²": {"r²SCAN": 454.0, "ZBL": 503.0}}}}, {"energy_eV": 1000, "area_Å²": {"r²SCAN": 0.366, "LDA": 0.365, "PBE0": 0.366, "ωB97M-V": 0.367, "MP2": 0.366, "CCSD(T)": 0.366, "ZBL": 0.393, "Kr–C": 0.424, "Molière": 0.437}, "formulas'_errors_in_%_of_r²SCAN's_area": {"ZBL": 7.3, "Kr–C": 15.8, "Molière": 19.3}, "nuclear_stopping": {"Be on Fe": {"energy_in_the_laboratory_eV": 1161, "eV_Å²": {"r²SCAN": 102.0, "ZBL": 109.0}}, "Fe on Be": {"energy_in_the_laboratory_eV": 7197, "eV_Å²": {"r²SCAN": 631.0, "ZBL": 677.0}}}}, {"energy_eV": 3000, "area_Å²": {"r²SCAN": 0.145, "LDA": 0.145, "PBE0": 0.145, "ωB97M-V": 0.145, "MP2": 0.145, "CCSD(T)": 0.145, "ZBL": 0.147, "Kr–C": 0.155, "Molière": 0.151}, "formulas'_errors_in_%_of_r²SCAN's_area": {"ZBL": 1.7, "Kr–C": 6.9, "Molière": 4.1}, "nuclear_stopping": {"Be on Fe": {"energy_in_the_laboratory_eV": 3484, "eV_Å²": {"r²SCAN": 121.0, "ZBL": 123.0}}, "Fe on Be": {"energy_in_the_laboratory_eV": 21590, "eV_Å²": {"r²SCAN": 748.0, "ZBL": 761.0}}}}]}, "electronic_states": {"about": "In r²SCAN. The screening is the energy as a share of the bare nuclei's repulsion. The spin is the excess of electrons with one spin over those with the other, or 2S. Where S² is well over S(S + 1), the determinant mixes several spin states, and its spin needn't be the true ground state's. Other methods' spins are given where their lowest configuration's differs. A dipole is positive if the second atom's end is. The next configuration's energy is over the lowest's, and is given only where one that was run lies within 1 eV. It has to differ in its numbers of σ, π, δ or φ electrons, or of doubly filled orbitals.", "values": [{"distance_Å": 0.1, "screening": 0.505, "electrons": "14 σ, 12 π, 4 δ", "spin": 0, "S²": 0.0, "highest_filled_level_eV": -5.34, "dipole_D": 2.25, "starts_tried": 4}, {"distance_Å": 0.125, "screening": 0.442, "electrons": "14 σ, 12 π, 4 δ", "spin": 0, "S²": 0.0, "highest_filled_level_eV": -5.38, "dipole_D": 2.33, "starts_tried": 5}, {"distance_Å": 0.15, "screening": 0.389, "electrons": "14 σ, 12 π, 4 δ", "spin": 0, "S²": 0.0, "highest_filled_level_eV": -5.42, "dipole_D": 2.33, "starts_tried": 5}, {"distance_Å": 0.2, "screening": 0.302, "electrons": "14 σ, 12 π, 4 δ", "spin": 0, "S²": 0.0, "highest_filled_level_eV": -5.48, "dipole_D": 2.27, "starts_tried": 5}, {"distance_Å": 0.25, "screening": 0.233, "electrons": "14 σ, 12 π, 4 δ", "spin": 0, "S²": 0.0, "highest_filled_level_eV": -5.54, "dipole_D": 2.25, "starts_tried": 5}, {"distance_Å": 0.3, "screening": 0.182, "electrons": "14 σ, 12 π, 4 δ", "spin": 0, "S²": 0.0, "highest_filled_level_eV": -4.96, "dipole_D": 2.26, "starts_tried": 5}, {"distance_Å": 0.35, "screening": 0.144, "electrons": "14 σ, 12 π, 4 δ", "spin": 0, "S²": 0.0, "highest_filled_level_eV": -4.1, "dipole_D": 2.26, "starts_tried": 8}, {"distance_Å": 0.4, "screening": 0.117, "electrons": "14 σ, 12 π, 4 δ", "spin": 0, "S²": 0.0, "highest_filled_level_eV": -3.36, "dipole_D": 2.26, "starts_tried": 12}, {"distance_Å": 0.45, "screening": 0.0963, "electrons": "14 σ, 12 π, 4 δ", "spin": 0, "S²": 0.0, "highest_filled_level_eV": -2.82, "dipole_D": 2.27, "starts_tried": 13}, {"distance_Å": 0.5, "screening": 0.0801, "electrons": "14 σ, 12 π, 4 δ", "spin": 0, "S²": 0.0, "highest_filled_level_eV": -2.47, "dipole_D": 2.3, "spin_in_other_methods": {"Hartree–Fock": 2}, "starts_tried": 13}, {"distance_Å": 0.6, "screening": 0.0547, "electrons": "14 σ, 12 π, 4 δ", "spin": 0, "S²": 0.0, "highest_filled_level_eV": -2.13, "dipole_D": 2.32, "spin_in_other_methods": {"Hartree–Fock": 2}, "next_configuration_eV": 0.83, "starts_tried": 13}, {"distance_Å": 0.7, "screening": 0.0362, "electrons": "14 σ, 12 π, 4 δ", "spin": 0, "S²": 0.0, "highest_filled_level_eV": -2.05, "dipole_D": 2.3, "spin_in_other_methods": {"Hartree–Fock": 2}, "next_configuration_eV": 0.21, "starts_tried": 13}, {"distance_Å": 0.8, "screening": 0.0236, "electrons": "15 σ, 12 π, 3 δ", "spin": 2, "S²": 2.02, "highest_filled_level_eV": -3.59, "dipole_D": -2.34, "spin_in_other_methods": {"LDA": 0, "MP2": 0, "CCSD(T)": 0}, "next_configuration_eV": 0.36, "starts_tried": 14}, {"distance_Å": 0.9, "screening": 0.0155, "electrons": "15 σ, 12 π, 3 δ", "spin": 2, "S²": 2.04, "highest_filled_level_eV": -4.12, "dipole_D": -0.99, "starts_tried": 15}, {"distance_Å": 1.0, "screening": 0.0104, "electrons": "15 σ, 12 π, 3 δ", "spin": 2, "S²": 2.06, "highest_filled_level_eV": -4.25, "dipole_D": 0.32, "starts_tried": 15}, {"distance_Å": 1.1, "screening": 0.0072, "electrons": "15 σ, 12 π, 3 δ", "spin": 2, "S²": 2.07, "highest_filled_level_eV": -4.03, "dipole_D": 1.11, "spin_in_other_methods": {"Hartree–Fock": 4}, "next_configuration_eV": 0.51, "starts_tried": 16}, {"distance_Å": 1.2, "screening": 0.00498, "electrons": "16 σ, 12 π, 2 δ", "spin": 2, "S²": 2.15, "highest_filled_level_eV": -4.23, "dipole_D": 0.65, "spin_in_other_methods": {"MP2": 0}, "next_configuration_eV": 0.07, "starts_tried": 18}, {"distance_Å": 1.3, "screening": 0.00314, "electrons": "16 σ, 12 π, 2 δ", "spin": 2, "S²": 2.26, "highest_filled_level_eV": -4.2, "dipole_D": 1.07, "spin_in_other_methods": {"MP2": 0}, "next_configuration_eV": 0.36, "starts_tried": 21}, {"distance_Å": 1.4, "screening": 0.00181, "electrons": "16 σ, 12 π, 2 δ", "spin": 2, "S²": 2.43, "highest_filled_level_eV": -4.07, "dipole_D": 1.38, "spin_in_other_methods": {"MP2": 0}, "next_configuration_eV": 0.46, "starts_tried": 16}, {"distance_Å": 1.5, "screening": 0.00083, "electrons": "16 σ, 12 π, 2 δ", "spin": 2, "S²": 2.63, "highest_filled_level_eV": -3.95, "dipole_D": 1.68, "spin_in_other_methods": {"MP2": 0}, "next_configuration_eV": 0.39, "starts_tried": 17}, {"distance_Å": 1.6, "screening": 0.000115, "electrons": "16 σ, 12 π, 2 δ", "spin": 2, "S²": 2.82, "highest_filled_level_eV": -3.85, "dipole_D": 1.92, "spin_in_other_methods": {"ωB97M-V": 4, "MP2": 0, "CCSD(T)": 4}, "next_configuration_eV": 0.06, "starts_tried": 19}, {"distance_Å": 1.8, "screening": -0.00117, "electrons": "16 σ, 12 π, 2 δ", "spin": 4, "S²": 6.17, "highest_filled_level_eV": -4.24, "dipole_D": 1.38, "next_configuration_eV": 0.43, "starts_tried": 20}, {"distance_Å": 2.0, "screening": -0.00179, "electrons": "16 σ, 12 π, 2 δ", "spin": 4, "S²": 6.21, "highest_filled_level_eV": -4.41, "dipole_D": 1.31, "spin_in_other_methods": {"Hartree–Fock": 6}, "next_configuration_eV": 0.27, "starts_tried": 20}]}, "convergence_with_the_basis": [{"distance_Å": 0.15, "r²SCAN_eV": {"double_zeta": 3896.2, "triple_zeta": 3886.9, "quadruple_zeta": 3886.1}, "triple_over_quadruple_in_%": 0.0}, {"distance_Å": 0.45, "r²SCAN_eV": {"double_zeta": 324.7, "triple_zeta": 320.6, "quadruple_zeta": 320.4}, "triple_over_quadruple_in_%": 0.1}, {"distance_Å": 0.9, "r²SCAN_eV": {"double_zeta": 26.27, "triple_zeta": 25.86, "quadruple_zeta": 25.84}, "triple_over_quadruple_in_%": 0.1}, {"distance_Å": 1.3, "r²SCAN_eV": {"double_zeta": 3.709, "triple_zeta": 3.622, "quadruple_zeta": 3.618}, "triple_over_quadruple_in_%": 0.1}], "against_VASP": {"about": "How close VASP's PAW files can come. These are other runs than those above: r²SCAN without spin and with Fermi smearing of 0.3 eV, for the pair and its atoms, so that both codes treat spin and occupations alike. The values are free energies. VASP had its PBE-made files, a cubic box of 11 Å and the stated cutoff. Its error is against PySCF with all electrons, and includes those of its frozen cores, its overlapping spheres, its cutoff and its box, and that of PySCF's basis. The box's reached 3.5% in tests with Cs, at 3 eV. VASP's error is given as a percentage only where the all-electron repulsion is over 3 eV. A null is a run that didn't converge or finish, as VASP's may not where its spheres overlap far.", "values": [{"distance_Å": 0.6, "all_electrons_eV": 133.3, "VASP_eV": {"Be and Fe at 400 eV": 73.3, "Be_sv and Fe_pv at 400 eV": 210.6, "Be_sv_GW and Fe_sv_GW at 900 eV": 181.9}, "error_in_%": {"Be and Fe at 400 eV": -45.0, "Be_sv and Fe_pv at 400 eV": 57.9, "Be_sv_GW and Fe_sv_GW at 900 eV": 36.4}}, {"distance_Å": 0.7, "all_electrons_eV": 74.24, "VASP_eV": {"Be and Fe at 400 eV": 44.59, "Be_sv and Fe_pv at 400 eV": 109.0, "Be_sv_GW and Fe_sv_GW at 900 eV": 95.7}, "error_in_%": {"Be and Fe at 400 eV": -39.9, "Be_sv and Fe_pv at 400 eV": 46.9, "Be_sv_GW and Fe_sv_GW at 900 eV": 28.9}}, {"distance_Å": 0.8, "all_electrons_eV": 41.33, "VASP_eV": {"Be and Fe at 400 eV": 27.69, "Be_sv and Fe_pv at 400 eV": 53.54, "Be_sv_GW and Fe_sv_GW at 900 eV": 50.23}, "error_in_%": {"Be and Fe at 400 eV": -33.0, "Be_sv and Fe_pv at 400 eV": 29.5, "Be_sv_GW and Fe_sv_GW at 900 eV": 21.5}}, {"distance_Å": 0.9, "all_electrons_eV": 23.49, "VASP_eV": {"Be and Fe at 400 eV": 17.48, "Be_sv and Fe_pv at 400 eV": 26.42, "Be_sv_GW and Fe_sv_GW at 900 eV": 26.7}, "error_in_%": {"Be and Fe at 400 eV": -25.6, "Be_sv and Fe_pv at 400 eV": 12.5, "Be_sv_GW and Fe_sv_GW at 900 eV": 13.7}}, {"distance_Å": 1.0, "all_electrons_eV": 13.67, "VASP_eV": {"Be and Fe at 400 eV": 11.14, "Be_sv and Fe_pv at 400 eV": 13.97, "Be_sv_GW and Fe_sv_GW at 900 eV": 14.73}, "error_in_%": {"Be and Fe at 400 eV": -18.5, "Be_sv and Fe_pv at 400 eV": 2.2, "Be_sv_GW and Fe_sv_GW at 900 eV": 7.8}}, {"distance_Å": 1.1, "all_electrons_eV": 7.894, "VASP_eV": {"Be and Fe at 400 eV": 6.973, "Be_sv and Fe_pv at 400 eV": 8.056, "Be_sv_GW and Fe_sv_GW at 900 eV": 8.325}, "error_in_%": {"Be and Fe at 400 eV": -11.7, "Be_sv and Fe_pv at 400 eV": 2.1, "Be_sv_GW and Fe_sv_GW at 900 eV": 5.5}}, {"distance_Å": 1.2, "all_electrons_eV": 4.242, "VASP_eV": {"Be and Fe at 400 eV": 4.017, "Be_sv and Fe_pv at 400 eV": 4.716, "Be_sv_GW and Fe_sv_GW at 900 eV": 4.474}, "error_in_%": {"Be and Fe at 400 eV": -5.3, "Be_sv and Fe_pv at 400 eV": 11.2, "Be_sv_GW and Fe_sv_GW at 900 eV": 5.5}}, {"distance_Å": 1.3, "all_electrons_eV": 1.801, "VASP_eV": {"Be and Fe at 400 eV": 1.832, "Be_sv and Fe_pv at 400 eV": 2.357, "Be_sv_GW and Fe_sv_GW at 900 eV": 1.933}}, {"distance_Å": 1.4, "all_electrons_eV": 0.176, "VASP_eV": {"Be and Fe at 400 eV": 0.263, "Be_sv and Fe_pv at 400 eV": 0.578, "Be_sv_GW and Fe_sv_GW at 900 eV": 0.254}}, {"distance_Å": 1.5, "all_electrons_eV": -0.863, "VASP_eV": {"Be and Fe at 400 eV": -0.788, "Be_sv and Fe_pv at 400 eV": -0.653, "Be_sv_GW and Fe_sv_GW at 900 eV": -0.812}}, {"distance_Å": 1.6, "all_electrons_eV": -1.494, "VASP_eV": {"Be and Fe at 400 eV": -1.44, "Be_sv and Fe_pv at 400 eV": -1.39, "Be_sv_GW and Fe_sv_GW at 900 eV": -1.459}}, {"distance_Å": 1.8, "all_electrons_eV": -2.016, "VASP_eV": {"Be and Fe at 400 eV": -1.99, "Be_sv and Fe_pv at 400 eV": -1.976, "Be_sv_GW and Fe_sv_GW at 900 eV": -1.99}}]}, "notes_on_the_results": {"doubts": ["At 1.4, 1.5 Å a coupled-cluster amplitude is over 0.25, so one determinant describes the pair poorly, and MP2 and CCSD(T) are less sure there.", "At 1.5 Å MP2 is over 1.5 eV and over 10% from CCSD(T), so its second order isn't enough there."]}, "run_times": ["a free atom's levels in PySCF, in r²SCAN and then Hartree–Fock, to choose its frozen core, 2 runs (1 atoms): 2 to 9 s each on 16 vCPUs (AMD EPYC).", "all-electron runs of a free atom in PySCF: a search of its configurations in r²SCAN, and then LDA, PBE0, ωB97M-V, Hartree–Fock, MP2 and CCSD(T), 2 runs (1 atoms): 8 to 132 s each on 16 vCPUs (AMD EPYC).", "all-electron runs of the pair at each distance in PySCF: a search of its configurations in r²SCAN, and then LDA, PBE0, ωB97M-V, Hartree–Fock, MP2 and CCSD(T) (2 atoms): 2,674 s on 16 vCPUs (AMD EPYC).", "a search of the pair's configurations, in all-electron Hartree–Fock in PySCF (2 atoms): 444 s on 16 vCPUs (AMD EPYC).", "all-electron runs of a free atom in PySCF, from each high-spin filling of its s and d orbitals: r²SCAN, LDA, PBE0, ωB97M-V, Hartree–Fock, MP2 and CCSD(T) (1 atoms): 222 s on 16 vCPUs (Intel Xeon).", "all-electron r²SCAN single points without spin in PySCF, of the pair and its atoms (2 atoms): 56 s on 16 vCPUs (AMD EPYC)."]}